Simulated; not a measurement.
{"formula": "RbTlSe2", "space_group": "I4/mcm", "property": "relaxed structure and formation energy", "method": {"name": "r²SCAN+rVV10", "program": "dft"}, "notes": ["A learned potential took the relaxation's first steps, and DFT finished it. No distortion of lower symmetry was looked for, except any that an order of spins or orbitals brings, so the crystal may be unstable against one.", "The values with spin–orbit coupling rest on a further run, with no atom moved. All the others leave it out.", "The hull is built from a list of measured and predicted phases of these elements, in the same method. Most of those were relaxed by a learned potential and then loosely by DFT, which in a few left the potential's cell as it was.", "Without spin–orbit coupling, which lowers free atoms of Tl, Pb, Bi and Po, the cohesive energy is too high.", "The formation energy is relative to bcc Rb, hcp Tl and trigonal Se.", "The gap in r²SCAN+rVV10 is typically 20 to 30% too narrow, by our tests.", "With spin–orbit coupling a gap in r²SCAN+rVV10 is usually too narrow, so it needn't be nearer the real one than the gap without."], "values": {"formation_energy_eV_per_atom": -0.816, "energy_above_hull_meV_per_atom": 0, "cohesive_energy_eV_per_atom": 2.96, "band_gap_eV": 1.36, "gap_is_direct": false, "least_direct_gap_eV": 1.51, "density_g_per_cm3": 6.1, "volume_Å3_per_atom": 30.49, "magnetic_order": "none", "formation_energy_with_spin_orbit_eV_per_atom": -0.812, "band_gap_with_spin_orbit_eV": 1.24, "least_direct_gap_with_spin_orbit_eV": 1.4, "dimensions_of_bonding": 3, "is_polar": false, "nearest_neighbours_Å": {"Tl–Se": 2.69, "Rb–Se": 3.54}, "neighbours": {"Rb": "8 Se at 3.54 Å [RbSe₈ square antiprism]", "Tl": "4 Se at 2.69 Å [TlSe₄ tetrahedron, angles 97 to 116°]", "Se": "2 Tl at 2.69 Å (83° apart) and 4 Rb at 3.54 Å"}, "shortest_distances_of_other_pairs_Å": {"Rb–Rb": 3.58, "Tl–Tl": 3.58}, "lowest_mixture_of_other_formulas": [{"formula": "TlSe", "space_group": "I4/mcm", "share_of_atoms": 0.4, "formation_energy_eV_per_atom": -0.371, "structure_is_from": "the Materials Project"}, {"formula": "Rb3TlSe3", "space_group": "P2_1/c", "share_of_atoms": 0.35, "formation_energy_eV_per_atom": -1.076, "structure_is_from": "Alexandria"}, {"formula": "Rb2Se3", "space_group": "Cmc2_1", "share_of_atoms": 0.25, "formation_energy_eV_per_atom": -0.967, "structure_is_from": "the Materials Project"}], "energy_above_that_mixture_meV_per_atom": -49}, "structure": {"cell": {"a": 8.256, "c": 7.157}, "sites": [["Rb", "4a", 0, 0, 0.25], ["Tl", "4b", 0, 0.5, 0.25], ["Se", "8h", 0.1725, 0.6725, 0]], "relaxed_in": "r²SCAN+rVV10", "before_relaxation": {"source": "a calculated one, made by putting other elements into a structure from the Materials Project or the Crystallography Open Database and relaxing it with the learned potential PET-OMat", "space_group": "I4/mcm", "cell": {"a": 8.53, "c": 7.338}, "sites": [["Rb", "4a", 0, 0, 0.25], ["Tl", "4b", 0, 0.5, 0.25], ["Se", "8h", 0.1679, 0.6679, 0]]}}, "notes_on_the_results": {"notes": ["Through its 4 Se, Tl shares edges with 2 Tl. That count leaves out Rb.", "Another structure of this formula, one from Alexandria in space group C2/c, lies 18 meV per atom above the crystal.", "The relaxed crystal is itself among the listed phases, one built by analogy with a form of KTlSe₂.", "No moments survive from a start with parallel spins.", "The band gap is indirect, from Γ to a point near k = (0, 0, 0.52). The least direct gap lies at Γ. Here k is in the reciprocal axes of the conventional cell."], "on_the_method": {"known_error": "On compounds with a large volume per atom in our tests, it missed measured formation enthalpies by 0.06 eV per atom and volumes by 1.7% on average. Its competing phases and elements may have used any of our builds. Put on one zero, their energies agreed within 0.13 meV per atom in nine of ten, but about one magnetic run in fifty ended in another state."}}, "run_times": {"relaxation_and_ground_state": ["The learned potential PET-MAD, first guess at the structure, which DFT may not use (8 atoms): 11 s on 4 vCPUs (AMD EPYC).", "r²SCAN+rVV10 single point, 3 runs (8 atoms): from 4 s (3×3×3 k-mesh) to 7 s (192 k-points) on 4 vCPUs (AMD EPYC), summing to 16 s.", "r²SCAN+rVV10 relaxation (8 atoms, 32 k-points, 6 steps): 7 s on 4 vCPUs (AMD EPYC).", "r²SCAN+rVV10 single point with band energies, 3 runs (8 atoms, 45 k-points): from 5 s (bands at 17 k-points) to 13 s (bands at 34 k-points) on 4 vCPUs (AMD EPYC), summing to 29 s.", "r²SCAN+rVV10+SOC single point with band energies, 2 runs (8 atoms, 3×3×3 k-mesh): 5 s (with a search for the band edges over many further k-points) and 7 s (bands at 10 k-points) on 16 vCPUs.", "Together these used 7.4 vCPU-minutes."]}}